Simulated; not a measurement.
{"formula": "AgZr2(PO4)3", "space_group": "R-3c", "property": "electric field gradients and quadrupole couplings", "method": {"name": "r²SCAN", "program": "dft", "known_error": "In our tests on 74 crystals, 83 quadrupole couplings of various elements lay typically 10% from the measured ones, and within 25% four times in five, though small ones can be far off."}, "notes": ["The gradients are for atoms at rest. Vzz is the tensor's principal value of largest size. A coupling is the size of eQVzz/h, for the isotope's tabulated quadrupole moment Q (Stone, IAEA, INDC(NDS)-0833, 2021). A site's number counts its element's sites in the structure's order.", "The remaining notes are on the crystal's structure and ground state.", "r²SCAN puts Cu's and Ag's filled d levels too high, so such a compound's gap is typically 0.8 to 1.5 eV too narrow, and can close."], "values": {"sites": {"Ag": {"Vzz_1e21_V_per_m2": -3.57, "asymmetry": 0.0}, "Zr": {"Vzz_1e21_V_per_m2": -0.72, "asymmetry": 0.03, "isotope": "91Zr", "quadrupole_coupling_size_MHz": 3.07, "highest_NQR_line_MHz": 0.92}, "P": {"Vzz_1e21_V_per_m2": 0.34, "asymmetry": 0.43}, "O1": {"Vzz_1e21_V_per_m2": 9.2, "asymmetry": 0.04, "Vzz_axis": "towards a neighbouring P", "isotope": "17O", "quadrupole_coupling_size_MHz": 5.7, "highest_NQR_line_MHz": 1.71}, "O2": {"Vzz_1e21_V_per_m2": 9.08, "asymmetry": 0.31, "Vzz_axis": "at right angles to c (towards a neighbouring P)", "isotope": "17O", "quadrupole_coupling_size_MHz": 5.62, "highest_NQR_line_MHz": 1.66}}}, "structure": {"cell": {"a": 8.877, "c": 22.802}, "sites": [["Ag", "6b", 0, 0, 0], ["Zr", "12c", 0, 0, 0.1449], ["P", "18e", 0.2896, 0, 0.25], ["O", "36f", 0.0156, 0.1992, 0.1951], ["O", "36f", 0.0248, 0.1957, 0.9127]], "relaxed_in": "r²SCAN", "starting_structure": "a guess, made by putting other elements into another crystal's structure, and relaxing or resizing it with learned potentials"}, "ground_state": {"method": "r²SCAN", "program": "dft", "energy_above_hull_meV_per_atom": 0, "magnetic_order": "none"}, "notes_on_the_results": {"notes": ["By Löwdin's projections, O1's p orbital along the axis of Vzz holds 1.55 electrons, and the two across it 1.78 each on average; O2's p orbital along the axis of Vzz holds 1.55 electrons, and the two across it 1.78 each on average. These counts move charge from anions to cations, so they compare only between sites with like neighbours, and to about 0.03 electron. In our tests such counts followed large changes of a gradient, but not always those of about 10%.", "The remaining notes are on the crystal's structure and ground state.", "The crystal's relaxation began in space group Cc with 36 atoms in the primitive cell, and ended within 0.03 Å of the higher symmetry of space group R-3c."]}, "run_times": {"this_property": ["r²SCAN single point with electric field gradients (36 atoms, 72 k-points): 23 s on 16 vCPUs (AMD EPYC).", "r²SCAN single point (36 atoms, 72 k-points): 35 s on 16 vCPUs (AMD EPYC).", "Together these used 15 vCPU-minutes."]}}